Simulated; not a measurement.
{"material": "amorphous Ca₂Nb₂O₇ on Si", "family": "amorphous insulators on silicon, germanium and other cubic channels", "design": {"channel": "Si", "host": "Ca", "guest": "Nb", "share": 0.5, "nitrogen": 0}, "what": "one periodic stack of amorphous Ca₂Nb₂O₇ and Si(001), with two interfaces", "formula": "Ca20Nb20O86Si88", "method": "A stack is periodic, with two abrupt interfaces on Si(001), and has no native oxide, interlayer, hydrogen or fixed charge. The insulator has just enough extra anions to take the electrons of the faces' cut bonds. The insulator was melted and quenched between the faces by the learned potential PET-MAD, with every mass set to 25 u, under restraints that keep the channel whole, its back bonds free of anions, the anions apart and the film unpolarised. Then r²SCAN relaxed it for up to about eight steps at one k-point, with the channel's inner planes held, and lined up the two sides by the potentials at their atoms. The insulator's edges are medians over 6 cells of the glass alone, which PET-MAD quenched and r²SCAN relaxed. They are from PBE0 with 1/ε∞ of exact exchange, in one snapshot of PET-MAD's zero-point and 300 K vibrations. The channel's edges are HSE06's at r²SCAN's lattice, with the valence edge raised as spin–orbit coupling raises r²SCAN's. The code is our DFT code, but for the channel's lattice and spin–orbit shift and the glass's ε∞, which are VASP's.", "check_against_measurements": {"summary": "This method failed its check, against internal photoemission from one group on 12 channels and photoemission from seven groups on silicon. Between channels, a change in the insulator's conduction edge over the channel's valence edge was 0.68 eV off (root mean square), where 0.5 was allowed and predicting no change gives 0.70. A change of insulator was 0.69 eV off for electrons, against 0.64, and 0.87 for holes, against 0.92. Without silica, both were about twice as far off as predicting no change. Against internal photoemission, the conduction edges of insulators other than silica lay 0.5 eV too low on silicon, on average, and 0.5 eV too high on germanium. Barriers for holes were 0.7 eV too high on average, and Al₂O₃'s and HfO₂'s on silicon 0.9 to 2.3 eV too high. Nine of the alloy channels weren't compared, SiGe among them. The channel's gap, which the barrier for electrons subtracts, is unchecked, as are the density, the permittivity and the bonds.", "properties": {}}, "caveats": ["The potential feels no long-range field, and it sets where the ions near the interface end up, and so the interface's dipole. Melting eight pairs again in r²SCAN moved their mean barriers by up to 0.7 eV, and the standard errors leave that out.", "A stack has a gap if r²SCAN gives it over 0.3 eV at its one k-point. The others are averaged in, and the mean is unsound if they are the majority.", "By our own rule, a cell is partly crystallised if its cations' strongest Bragg peak is over half a perfect crystal's. Glassy ones have 0.15 to 0.4 of it, and some lie between.", "The hybrid's gaps of these glasses can miss those of real films by about 2 eV either way. Silica's is 9.9 eV against a measured 8.9 (Afanas'ev and Stesmans, 2000)."], "this_stack": {"electron_barrier_ev": 0.55, "hole_barrier_ev": 4.335, "r2scan_gap_at_one_k_point_ev": 0.101}, "mean_of_all_stacks": {"electron_barrier_ev": 1.022, "hole_barrier_ev": 3.863, "percent_with_a_gap": 80.0}, "partly_crystallised": false, "strongest_bragg_peak_of_the_cations": 0.241, "mean_atom_of_the_channel_faces": {"bonds_to_insulator_anions": 2.0, "bonds_to_insulator_cations": 0.0, "bonds_along_the_face": 0.0, "share_with_under_four_bonds": 0.0}, "largest_force_left_ev_angstrom": 0.062, "quench_ps": 14.1, "structure_from_learned_potential": {"lattice_angstrom": [[10.88, 0.0, 0.0], [0.0, 10.88, 0.0], [0.0, 0.0, 34.467]], "sites_fractional": [["Si", 0.9723, 0.9792, 0.3989], ["Si", 0.2676, 0.2701, 0.388], ["Si", 0.0152, 0.5138, 0.39], ["Si", 0.2266, 0.7163, 0.3983], ["Si", 0.5253, 0.0253, 0.4004], ["Si", 0.7261, 0.2432, 0.4041], ["Si", 0.4634, 0.4821, 0.396], ["Si", 0.7686, 0.7677, 0.3991], ["Si", 0.1229, 0.3748, 0.3506], ["Si", 0.3852, 0.1234, 0.3557], ["Si", 0.1228, 0.8729, 0.3603], ["Si", 0.3694, 0.6261, 0.3541], ["Si", 0.6203, 0.3764, 0.3596], ["Si", 0.8681, 0.1302, 0.3606], ["Si", 0.6282, 0.8793, 0.3583], ["Si", 0.8727, 0.6318, 0.3556], ["Si", 0.9937, 0.2446, 0.3164], ["Si", 0.25, 0.9977, 0.3185], ["Si", 0.0019, 0.7528, 0.3164], ["Si", 0.2505, 0.501, 0.3137], ["Si", 0.5039, 0.2522, 0.316], ["Si", 0.7504, 0.0035, 0.3174], ["Si", 0.5021, 0.7535, 0.3173], ["Si", 0.7472, 0.5001, 0.318], ["Si", 0.125, 0.125, 0.2762], ["Si", 0.375, 0.375, 0.2762], ["Si", 0.125, 0.625, 0.2762], ["Si", 0.375, 0.875, 0.2762], ["Si", 0.625, 0.125, 0.2762], ["Si", 0.875, 0.375, 0.2762], ["Si", 0.625, 0.625, 0.2762], ["Si", 0.875, 0.875, 0.2762], ["Si", 0.0, 0.0, 0.2367], ["Si", 0.25, 0.25, 0.2367], ["Si", 0.0, 0.5, 0.2367], ["Si", 0.25, 0.75, 0.2367], ["Si", 0.5, 0.0, 0.2367], ["Si", 0.75, 0.25, 0.2367], ["Si", 0.5, 0.5, 0.2367], ["Si", 0.75, 0.75, 0.2367], ["Si", 0.125, 0.375, 0.1973], ["Si", 0.375, 0.125, 0.1973], ["Si", 0.125, 0.875, 0.1973], ["Si", 0.375, 0.625, 0.1973], ["Si", 0.625, 0.375, 0.1973], ["Si", 0.875, 0.125, 0.1973], ["Si", 0.625, 0.875, 0.1973], ["Si", 0.875, 0.625, 0.1973], ["Si", 0.0, 0.25, 0.1578], ["Si", 0.25, 0.0, 0.1578], ["Si", 0.0, 0.75, 0.1578], ["Si", 0.25, 0.5, 0.1578], ["Si", 0.5, 0.25, 0.1578], ["Si", 0.75, 0.0, 0.1578], ["Si", 0.5, 0.75, 0.1578], ["Si", 0.75, 0.5, 0.1578], ["Si", 0.125, 0.125, 0.1184], ["Si", 0.375, 0.375, 0.1184], ["Si", 0.125, 0.625, 0.1184], ["Si", 0.375, 0.875, 0.1184], ["Si", 0.625, 0.125, 0.1184], ["Si", 0.875, 0.375, 0.1184], ["Si", 0.625, 0.625, 0.1184], ["Si", 0.875, 0.875, 0.1184], ["Si", 0.997, 0.0015, 0.0762], ["Si", 0.2502, 0.251, 0.0798], ["Si", 0.0001, 0.5006, 0.0787], ["Si", 0.2471, 0.7537, 0.0775], ["Si", 0.4973, 0.0038, 0.0781], ["Si", 0.7504, 0.2488, 0.0762], ["Si", 0.5034, 0.4975, 0.08], ["Si", 0.7512, 0.7494, 0.0804], ["Si", 0.1328, 0.3813, 0.0405], ["Si", 0.3686, 0.1275, 0.0384], ["Si", 0.1182, 0.8717, 0.0349], ["Si", 0.3869, 0.6314, 0.0425], ["Si", 0.6197, 0.3728, 0.0375], ["Si", 0.8784, 0.1331, 0.0333], ["Si", 0.6311, 0.8794, 0.0421], ["Si", 0.8677, 0.62, 0.0404], ["Si", 0.0304, 0.2526, 0.9966], ["Si", 0.2215, 0.0266, 0.9978], ["Si", 0.9661, 0.7544, 0.9973], ["Si", 0.2797, 0.4941, 0.0039], ["Si", 0.4724, 0.2713, 0.9976], ["Si", 0.7679, 0.9749, 0.9983], ["Si", 0.5268, 0.7407, 0.0028], ["Si", 0.7246, 0.5174, 0.9987], ["O", 0.398, 0.1363, 0.5457], ["Nb", 0.8166, 0.0866, 0.7817], ["O", 0.381, 0.6492, 0.9031], ["O", 0.8643, 0.1149, 0.8988], ["O", 0.9798, 0.4349, 0.876], ["Nb", 0.8979, 0.7457, 0.6408], ["O", 0.7714, 0.4849, 0.7186], ["Ca", 0.4124, 0.4584, 0.9186], ["O", 0.2005, 0.6557, 0.7272], ["O", 0.754, 0.9722, 0.8205], ["Ca", 0.6373, 0.4552, 0.478], ["O", 0.8361, 0.988, 0.7396], ["O", 0.6496, 0.4761, 0.7888], ["O", 0.1022, 0.9081, 0.7023], ["Ca", 0.9232, 0.4711, 0.6735], ["Ca", 0.775, 0.0424, 0.6778], ["Nb", 0.4674, 0.7317, 0.8659], ["O", 0.8955, 0.4066, 0.788], ["O", 0.4114, 0.6594, 0.5982], ["Ca", 0.2419, 0.0463, 0.7922], ["O", 0.8205, 0.6058, 0.8445], ["O", 0.7133, 0.3705, 0.8644], ["O", 0.9657, 0.1424, 0.7989], ["Nb", 0.7909, 0.7948, 0.826], ["O", 0.5992, 0.6145, 0.6865], ["O", 0.3503, 0.3829, 0.4077], ["Ca", 0.2703, 0.7712, 0.9428], ["Nb", 0.4061, 0.006, 0.6898], ["Ca", 0.5609, 0.7643, 0.6438], ["O", 0.9824, 0.6804, 0.9572], ["Nb", 0.1112, 0.0709, 0.6922], ["O", 0.2933, 0.7282, 0.4394], ["O", 0.3873, 0.8473, 0.6701], ["O", 0.5966, 0.3278, 0.7178], ["Ca", 0.5009, 0.7521, 0.4459], ["O", 0.1282, 0.3513, 0.8023], ["O", 0.5157, 0.3376, 0.5139], ["O", 0.7606, 0.31, 0.4446], ["O", 0.319, 0.5091, 0.7826], ["O", 0.4729, 0.9634, 0.4394], ["O", 0.2472, 0.2833, 0.4951], ["O", 0.7623, 0.8381, 0.886], ["O", 0.8533, 0.599, 0.617], ["O", 0.4396, 0.7329, 0.7545], ["O", 0.8131, 0.4386, 0.5152], ["O", 0.6115, 0.7096, 0.8264], ["Nb", 0.7227, 0.3601, 0.7526], ["Nb", 0.1395, 0.8024, 0.8437], ["Ca", 0.4727, 0.0149, 0.9398], ["O", 0.2423, 0.5627, 0.9641], ["O", 0.8629, 0.8629, 0.986], ["O", 0.6037, 0.0931, 0.885], ["Nb", 0.7404, 0.0091, 0.8998], ["O", 0.4708, 0.8803, 0.8863], ["Ca", 0.397, 0.9877, 0.5004], ["O", 0.7723, 0.4776, 0.9562], ["O", 0.1376, 0.7241, 0.8908], ["O", 0.3715, 0.0156, 0.741], ["O", 0.6855, 0.2065, 0.7879], ["O", 0.508, 0.2185, 0.956], ["O", 0.4909, 0.538, 0.4386], ["O", 0.3517, 0.2317, 0.819], ["Ca", 0.5568, 0.2258, 0.8384], ["Nb", 0.2948, 0.3906, 0.8255], ["O", 0.0029, 0.3315, 0.9585], ["O", 0.9525, 0.442, 0.4258], ["Nb", 0.4509, 0.649, 0.5425], ["O", 0.0625, 0.4803, 0.4941], ["O", 0.0395, 0.8089, 0.6224], ["O", 0.2662, 0.0998, 0.6677], ["O", 0.1782, 0.8276, 0.7833], ["Ca", 0.7715, 0.6768, 0.9293], ["O", 0.0801, 0.6136, 0.8147], ["Nb", 0.0233, 0.2909, 0.7615], ["O", 0.3798, 0.3902, 0.9867], ["Nb", 0.2926, 0.6895, 0.7721], ["O", 0.2408, 0.5472, 0.6493], ["O", 0.2039, 0.2009, 0.4242], ["O", 0.8574, 0.2409, 0.7383], ["Nb", 0.6163, 0.4474, 0.6725], ["O", 0.9601, 0.8235, 0.833], ["O", 0.605, 0.5861, 0.5379], ["Ca", 0.737, 0.4785, 0.5775], ["O", 0.4675, 0.8126, 0.9674], ["O", 0.2001, 0.0272, 0.4973], ["O", 0.8726, 0.8724, 0.4111], ["O", 0.752, 0.3801, 0.6481], ["O", 0.2765, 0.9761, 0.958], ["O", 0.2501, 0.4227, 0.8756], ["Nb", 0.6409, 0.5091, 0.8463], ["O", 0.7007, 0.0014, 0.9554], ["Ca", 0.0037, 0.7764, 0.7453], ["Nb", 0.3698, 0.2938, 0.5339], ["O", 0.1222, 0.1356, 0.9888], ["O", 0.6323, 0.6387, 0.9868], ["O", 0.4532, 0.7926, 0.5141], ["O", 0.0663, 0.3882, 0.7198], ["O", 0.6042, 0.6013, 0.8917], ["O", 0.4777, 0.4342, 0.8466], ["O", 0.9905, 0.2307, 0.4928], ["O", 0.3477, 0.538, 0.5209], ["Ca", 0.6329, 0.657, 0.7516], ["O", 0.7604, 0.8527, 0.6485], ["O", 0.1257, 0.6028, 0.4083], ["O", 0.0242, 0.0401, 0.4386], ["O", 0.9558, 0.6789, 0.6876], ["O", 0.5664, 0.0426, 0.6789], ["O", 0.9735, 0.1165, 0.6675], ["Nb", 0.1272, 0.1451, 0.4705], ["O", 0.8059, 0.748, 0.775], ["O", 0.3348, 0.3741, 0.5864], ["O", 0.325, 0.7292, 0.8313], ["O", 0.5637, 0.4903, 0.6188], ["O", 0.1909, 0.9558, 0.8512], ["O", 0.7005, 0.7069, 0.435], ["Ca", 0.848, 0.3198, 0.9159], ["Nb", 0.3791, 0.4896, 0.6225], ["Ca", 0.1938, 0.7501, 0.6636], ["O", 0.4284, 0.4119, 0.671], ["Ca", 0.0888, 0.5269, 0.924], ["O", 0.1254, 0.1525, 0.7421], ["Nb", 0.9593, 0.5067, 0.8289], ["Ca", 0.2473, 0.5119, 0.4642], ["O", 0.6248, 0.1327, 0.4127], ["Nb", 0.933, 0.3913, 0.4799], ["Ca", 0.2625, 0.4641, 0.711]]}, "structure_after_r2scan": {"lattice_angstrom": [[10.88, 0.0, 0.0], [0.0, 10.88, 0.0], [0.0, 0.0, 34.467]], "sites_fractional": [["Si", 0.9712, 0.9781, 0.3975], ["Si", 0.2675, 0.2697, 0.3868], ["Si", 0.0158, 0.5141, 0.3884], ["Si", 0.2264, 0.7177, 0.3959], ["Si", 0.5257, 0.0267, 0.3982], ["Si", 0.7259, 0.2434, 0.4021], ["Si", 0.4628, 0.4829, 0.3938], ["Si", 0.7686, 0.7666, 0.3977], ["Si", 0.1219, 0.3735, 0.3501], ["Si", 0.3845, 0.1238, 0.3548], ["Si", 0.122, 0.8743, 0.3596], ["Si", 0.369, 0.627, 0.3526], ["Si", 0.6205, 0.3771, 0.3586], ["Si", 0.8684, 0.1302, 0.3602], ["Si", 0.6281, 0.8791, 0.3576], ["Si", 0.8726, 0.6313, 0.3549], ["Si", 0.9932, 0.2437, 0.3158], ["Si", 0.2497, 0.9979, 0.3178], ["Si", 0.002, 0.7526, 0.316], ["Si", 0.2496, 0.4999, 0.3132], ["Si", 0.5038, 0.2524, 0.3155], ["Si", 0.7509, 0.0036, 0.317], ["Si", 0.5026, 0.7539, 0.3166], ["Si", 0.7477, 0.5, 0.3172], ["Si", 0.125, 0.125, 0.2762], ["Si", 0.375, 0.375, 0.2762], ["Si", 0.125, 0.625, 0.2762], ["Si", 0.375, 0.875, 0.2762], ["Si", 0.625, 0.125, 0.2762], ["Si", 0.875, 0.375, 0.2762], ["Si", 0.625, 0.625, 0.2762], ["Si", 0.875, 0.875, 0.2762], ["Si", 0.0, 0.0, 0.2367], ["Si", 0.25, 0.25, 0.2367], ["Si", 0.0, 0.5, 0.2367], ["Si", 0.25, 0.75, 0.2367], ["Si", 0.5, 0.0, 0.2367], ["Si", 0.75, 0.25, 0.2367], ["Si", 0.5, 0.5, 0.2367], ["Si", 0.75, 0.75, 0.2367], ["Si", 0.125, 0.375, 0.1973], ["Si", 0.375, 0.125, 0.1973], ["Si", 0.125, 0.875, 0.1973], ["Si", 0.375, 0.625, 0.1973], ["Si", 0.625, 0.375, 0.1973], ["Si", 0.875, 0.125, 0.1973], ["Si", 0.625, 0.875, 0.1973], ["Si", 0.875, 0.625, 0.1973], ["Si", 0.0, 0.25, 0.1578], ["Si", 0.25, 0.0, 0.1578], ["Si", 0.0, 0.75, 0.1578], ["Si", 0.25, 0.5, 0.1578], ["Si", 0.5, 0.25, 0.1578], ["Si", 0.75, 0.0, 0.1578], ["Si", 0.5, 0.75, 0.1578], ["Si", 0.75, 0.5, 0.1578], ["Si", 0.125, 0.125, 0.1184], ["Si", 0.375, 0.375, 0.1184], ["Si", 0.125, 0.625, 0.1184], ["Si", 0.375, 0.875, 0.1184], ["Si", 0.625, 0.125, 0.1184], ["Si", 0.875, 0.375, 0.1184], ["Si", 0.625, 0.625, 0.1184], ["Si", 0.875, 0.875, 0.1184], ["Si", 0.9977, 0.0002, 0.0767], ["Si", 0.2529, 0.2479, 0.0794], ["Si", 0.0011, 0.4988, 0.079], ["Si", 0.2484, 0.7521, 0.0777], ["Si", 0.4985, 0.0014, 0.0784], ["Si", 0.752, 0.2471, 0.0764], ["Si", 0.5046, 0.4959, 0.0793], ["Si", 0.7519, 0.7482, 0.0806], ["Si", 0.1303, 0.3758, 0.0408], ["Si", 0.3703, 0.1205, 0.0377], ["Si", 0.1192, 0.8713, 0.0359], ["Si", 0.3846, 0.6285, 0.0416], ["Si", 0.6222, 0.3682, 0.0367], ["Si", 0.8782, 0.128, 0.0334], ["Si", 0.6296, 0.8754, 0.0419], ["Si", 0.8693, 0.6187, 0.0409], ["Si", 0.0325, 0.2421, 0.9974], ["Si", 0.2227, 0.0197, 0.9973], ["Si", 0.9684, 0.7563, 0.9995], ["Si", 0.2785, 0.4853, 0.0048], ["Si", 0.475, 0.2632, 0.9975], ["Si", 0.7675, 0.9701, 0.999], ["Si", 0.5286, 0.7352, 0.0024], ["Si", 0.7297, 0.5144, 0.9993], ["O", 0.41, 0.1391, 0.5417], ["Nb", 0.8241, 0.074, 0.7818], ["O", 0.3988, 0.6345, 0.9061], ["O", 0.8644, 0.1072, 0.8969], ["O", 0.9878, 0.4224, 0.8783], ["Nb", 0.9134, 0.7281, 0.6407], ["O", 0.7864, 0.4649, 0.7163], ["Ca", 0.3998, 0.4374, 0.9227], ["O", 0.2107, 0.6403, 0.7276], ["O", 0.7672, 0.9569, 0.8199], ["Ca", 0.6443, 0.4647, 0.4734], ["O", 0.8354, 0.98, 0.7388], ["O", 0.6629, 0.468, 0.7884], ["O", 0.1074, 0.8917, 0.7042], ["Ca", 0.9357, 0.4494, 0.6714], ["Ca", 0.7852, 0.0241, 0.6766], ["Nb", 0.4781, 0.7148, 0.8676], ["O", 0.904, 0.3933, 0.7881], ["O", 0.4051, 0.6571, 0.5955], ["Ca", 0.2502, 0.0273, 0.7937], ["O", 0.8361, 0.5853, 0.8409], ["O", 0.7211, 0.3556, 0.8642], ["O", 0.9772, 0.1264, 0.7977], ["Nb", 0.804, 0.7795, 0.8276], ["O", 0.6152, 0.6101, 0.6927], ["O", 0.3502, 0.3838, 0.4056], ["Ca", 0.2738, 0.7544, 0.9455], ["Nb", 0.4166, 0.9838, 0.6911], ["Ca", 0.5755, 0.7432, 0.6451], ["O", 0.9928, 0.6857, 0.9589], ["Nb", 0.1219, 0.0547, 0.6939], ["O", 0.2932, 0.7304, 0.4371], ["O", 0.398, 0.8257, 0.6714], ["O", 0.6036, 0.3224, 0.7193], ["Ca", 0.501, 0.7536, 0.4424], ["O", 0.1286, 0.3478, 0.8047], ["O", 0.519, 0.3399, 0.5064], ["O", 0.7628, 0.3119, 0.4422], ["O", 0.3274, 0.493, 0.7806], ["O", 0.4721, 0.9639, 0.4371], ["O", 0.2499, 0.283, 0.4941], ["O", 0.7705, 0.829, 0.8864], ["O", 0.8731, 0.5844, 0.6149], ["O", 0.4458, 0.725, 0.7558], ["O", 0.8149, 0.442, 0.5136], ["O", 0.6244, 0.699, 0.8261], ["Nb", 0.7332, 0.3496, 0.7534], ["Nb", 0.1513, 0.7802, 0.846], ["Ca", 0.471, 0.0064, 0.9401], ["O", 0.2427, 0.5436, 0.9627], ["O", 0.8608, 0.8578, 0.9849], ["O", 0.6057, 0.0798, 0.8837], ["Nb", 0.7428, 0.0001, 0.9002], ["O", 0.479, 0.8662, 0.8853], ["Ca", 0.397, 0.9864, 0.4977], ["O", 0.7852, 0.4798, 0.9566], ["O", 0.1489, 0.7037, 0.8926], ["O", 0.3817, 0.9954, 0.7421], ["O", 0.6941, 0.1954, 0.7877], ["O", 0.5035, 0.2185, 0.9537], ["O", 0.4902, 0.5401, 0.4363], ["O", 0.3593, 0.2197, 0.8172], ["Ca", 0.5643, 0.2174, 0.8387], ["Nb", 0.3063, 0.3787, 0.825], ["O", 0.0009, 0.3205, 0.9591], ["O", 0.9545, 0.4431, 0.4248], ["Nb", 0.4478, 0.6477, 0.54], ["O", 0.0657, 0.479, 0.4924], ["O", 0.0521, 0.7979, 0.6231], ["O", 0.2769, 0.0754, 0.6685], ["O", 0.1879, 0.8122, 0.7841], ["Ca", 0.7754, 0.6828, 0.9345], ["O", 0.0942, 0.6011, 0.8146], ["Nb", 0.0312, 0.2775, 0.7621], ["O", 0.379, 0.3808, 0.989], ["Nb", 0.3011, 0.6754, 0.7732], ["O", 0.253, 0.5339, 0.6497], ["O", 0.207, 0.2, 0.4236], ["O", 0.8682, 0.2297, 0.7387], ["Nb", 0.629, 0.4465, 0.6752], ["O", 0.9721, 0.8042, 0.8356], ["O", 0.6019, 0.5834, 0.5373], ["Ca", 0.7392, 0.481, 0.5758], ["O", 0.4736, 0.8055, 0.9657], ["O", 0.199, 0.0283, 0.4973], ["O", 0.8717, 0.8718, 0.4102], ["O", 0.7511, 0.3762, 0.6453], ["O", 0.2766, 0.9629, 0.9578], ["O", 0.2604, 0.4049, 0.8744], ["Nb", 0.6549, 0.4981, 0.8468], ["O", 0.7011, 0.9979, 0.9555], ["Ca", 0.0179, 0.7497, 0.7463], ["Nb", 0.3795, 0.2965, 0.5299], ["O", 0.1269, 0.1304, 0.9859], ["O", 0.634, 0.6325, 0.9865], ["O", 0.4522, 0.7896, 0.5111], ["O", 0.0799, 0.3697, 0.7196], ["O", 0.6228, 0.5942, 0.8909], ["O", 0.4882, 0.4282, 0.844], ["O", 0.9916, 0.2306, 0.4916], ["O", 0.3475, 0.5351, 0.518], ["Ca", 0.64, 0.6562, 0.7564], ["O", 0.7746, 0.8332, 0.6478], ["O", 0.1258, 0.6043, 0.4061], ["O", 0.0261, 0.0385, 0.4372], ["O", 0.9722, 0.6571, 0.6868], ["O", 0.576, 0.0203, 0.6792], ["O", 0.9867, 0.1039, 0.6685], ["Nb", 0.1271, 0.144, 0.4694], ["O", 0.82, 0.7423, 0.7757], ["O", 0.3645, 0.3777, 0.584], ["O", 0.3344, 0.7043, 0.8325], ["O", 0.5763, 0.5264, 0.6235], ["O", 0.206, 0.9335, 0.8523], ["O", 0.7013, 0.7027, 0.4336], ["Ca", 0.8458, 0.3091, 0.918], ["Nb", 0.3937, 0.4916, 0.6219], ["Ca", 0.2032, 0.7351, 0.6652], ["O", 0.4474, 0.4055, 0.6693], ["Ca", 0.0667, 0.5119, 0.9334], ["O", 0.1392, 0.1391, 0.7428], ["Nb", 0.9814, 0.4844, 0.8297], ["Ca", 0.249, 0.5151, 0.4611], ["O", 0.6253, 0.1329, 0.411], ["Nb", 0.9349, 0.3918, 0.4787], ["Ca", 0.2771, 0.4483, 0.7111]]}, "definitions": "The barrier for holes is the channel's valence edge less the insulator's, and that for electrons is the insulator's conduction edge less the channel's. By our own rule, the glass's valence edge passes over one filled level for every 20 anions, which in oxides usually puts it 0.2 to 0.7 eV under the highest, and with nitrogen can put it further. Its conduction edge passes over up to as many empty levels that are spread over fewer than ten atoms.", "run_times": ["r²SCAN and HSE06 on the channel's crystal in our DFT code (8 atoms): 26 s on 16 vCPUs (Intel Xeon).", "melt, quench and vibrations of the glass with PET-MAD, 6 runs (99 atoms): 1,328 to 2,521 s each on 4 vCPUs (AMD EPYC, Intel Xeon).", "r²SCAN relaxation of the glass in our DFT code, 6 runs (99 atoms): 115 to 807 s each on 16 vCPUs (AMD EPYC, Intel Xeon).", "levels of the glass in our DFT code, once with HSE06 and twice with dielectric-dependent PBE0, 6 runs (99 atoms): 326 to 483 s each on 16 vCPUs (AMD EPYC, Intel Xeon).", "melt and quench of the insulator on the channel with PET-MAD, 10 runs (214 atoms): 561 to 1,472 s each on 16 vCPUs (AMD EPYC, Intel Xeon).", "r²SCAN relaxation of the stack in our DFT code, 10 runs (214 atoms): 113 to 290 s each on 16 vCPUs (AMD EPYC, Intel Xeon)."]}